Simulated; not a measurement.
{"title": "Selective deposition: a molecule's loss from a full layer of thiophene on bare Cu(111), by H₂O [water]", "notation": "A star marks what is bound to the surface. Where an atom or a bond is called the face's, it may be the layer's.", "scope": "Only a few sorts of loss were searched, and “the by-product” is whatever leaves the layer. The co-reactant has to react within the layer. Any that splits elsewhere on the metal and diffuses in is left out. No other isomer of what leaves was searched.", "series": [{"series": "Selective deposition: a molecule's loss from a layer of thiophene on each surface, by H₂O [water]", "what_changes": "the surface"}, {"series": "Selective deposition: a molecule's loss from a layer of each inhibitor on bare Cu(111), by H₂O [water]", "what_changes": "the inhibitor"}, {"series": "Selective deposition: a molecule's loss from a layer of thiophene on bare Cu(111), by each co-reactant", "what_changes": "the co-reactant"}], "method": {"slab": "The slab was cut from the bulk crystal, with 4 atomic layers. The lowest 2 are held at the bulk's places. Its pattern was then repeated in a wider cell. It carries a layer of C₄H₃S from thiophene, held by C–Cu and S–Cu bonds (thiophene → C₄H₃S* + ½ H₂), with 7 in the cell, or 4.7 per nm². Learned potentials proposed that packing, and it's full by our own criterion. For each sort of loss up to three molecules were tried, from the half that the potential finds better held (or the nearest pairs, for a disulfide), and the easiest is given. A weaker one may go sooner, and the last ones later. For this record DFT relaxed all but the 54 held atoms of the slab's 164 (Cu₁₀₈C₂₈H₂₁S₇), in a periodic cell of 13.08 by 13.08 Å at 120° (1.48 nm²) that is 27.5 Å high.", "dft": "Plane-wave PAW DFT, with a cutoff of 540 eV (around which the plane waves fade out), a 2×2 mesh of k-points shifted from Γ by 0.5 and 0.5 of a step, Gaussian smearing of 0.2 eV and a dipole correction. Each gas is one molecule in a box, at the same cutoff. Structures were converged on r²SCAN+rVV10's own forces, to 0.03 eV/Å unless a doubt says otherwise, by our optimiser, in which a learned potential only chooses the next point. Each energy is then a single point with a search for lower electronic states, magnetic ones included. The values in optB88-vdW, rev-vdW-DF2 and RPBE are such single points on r²SCAN+rVV10's structures, and not those methods' own minima or saddles. RPBE has no dispersion term, so can put a state that dispersion binds, as it does a large adsorbed molecule, far too high.", "search_for_poses": "The bound state is the lowest unreacted one that the searches for reactions met, so only places near the reacting sites were tried.", "search_for_reactions": "The sorts of reaction were chosen by rule, from the molecule's groups and the face's sites. Each was searched with the potential PET-MAD (PET-MAD-S 1.6, learned from r²SCAN without spin), with D3(BJ) added, from many docked starts at a few sites of each kind, by climbing from half-made bonds and by driving them. DFT followed the likeliest paths of the likeliest sorts, going by their tops and by how firmly their products are held. A product is its own path's, and a lower one may lie at another site. A saddle has a negative curvature in DFT, and was followed down on both sides. No barrier was searched for between the gas, the bound state and a path's own start. A lower path, or another reaction altogether, may exist.", "warnings": "The optimiser's points go through the program's interface for dynamics, which can warn of a trajectory's energy whenever the search jumps to an unrelated structure. A real change of electronic state at a given structure shows against its single point, and is then listed as a doubt.", "states": "All of these are r²SCAN+rVV10's, unless a key names another method. An atom's number is its place in the cell, and a bonded neighbour is any atom within about 1.3 times the sum of the covalent radii, which at a saddle can be a mere contact. Energies count from the surface before the step, with any arriving gas far away. An imaginary wavenumber is from DFT's curvature along a direction that the optimiser's model gave, so its size is a lower limit. Where a molecule has no bound empty level, its LUMO is a state of its box. The dipole is the whole cell's, and is positive where its positive end is on top. Lists of vibrations hold the other atoms still, and so can give a smaller imaginary one. Positions are those of the molecule and the atoms that hold it, with the vacuum along +z."}, "known_errors": ["This method's transition states missed our check against measurements: r²SCAN+rVV10 put 18 of 19, mostly of small molecules on silicon and metals, lower against the gas than experiments do, and was off by 0.38 eV on average (76% of their mean size, or 3.7 decades in a rate at 250 °C), and rev-vdW-DF2 by 0.30 eV (59%). A second check judged r²SCAN+rVV10's mean errors by pass marks that we fixed beforehand. Its measurements are mostly of small molecules, and its desorptions mostly of weakly bound ones, near 200 K. The 55 free-energy barriers to desorption from metals were 22% off, mostly too high, which passes, but is no better than guessing one value for all (rev-vdW-DF2 was 30% off, mostly too low, and misses). Without Au and Ag r²SCAN+rVV10's error is 32%, which would miss. The 31 on bare oxides and graphite were 18% off, which passes (rev-vdW-DF2 was 29% off, and misses). The 20 prefactors of desorption were 1.5 decades off, mostly too high, which only just passes, but is no better than guessing one value for all. The 16 free-energy barriers to a first reaction on metals were 26% off, mostly too low, which misses (rev-vdW-DF2 was 26% off, mostly too low, and misses). The 14 free-energy barriers to a layer's decomposition on metals were 51% off, mostly too high, which misses, and is no better than guessing one value for all (rev-vdW-DF2 was 50% off, and misses). The worst was four times too high, in a perfect layer that left its fragments no free site, and 3 more layers gave no value. The 10 chances that a precursor reacts at a collision were 4.2 decades off, too high in 8, which misses, and is no better than guessing one value for all (rev-vdW-DF2 was 4.0 decades off, too high in 8, and misses). About half of those references are our estimates from the dose that saturates a face, whereas the calculation is for its best site. The 12 chances that H₂ or CH₄ reacts at a collision with a metal were 1.6 decades off, too high in 12, which passes (rev-vdW-DF2 was 1.0 decades off, too high in 10, and passes). The 43 full layers' densities were 27% off, which misses. On metals the outcome was right for 42 of 43 molecules that react on heating, and 18 of 27 that leave whole, which misses. Another 5 of its slowest cases hadn't ended. No rate was checked for a precursor of Mo, Ru or Hf, on a native oxide, or for any precursor on a layer.", "Outside the rates, energies are electronic ones, extrapolated to no smearing, with no zero-point, thermal or entropy terms and no spin–orbit coupling. They hold for this slab and coverage, and the slab's size wasn't varied for this case.", "The layer is one small, perfect patch, and its neighbours' rearranging adds noise to every energy. A molecule beside a gap, a step or an earlier loss may go much sooner. One that has made further bonds to the face or to its neighbours, which this layer leaves out, may go much later.", "These are calculated steps on ideal slabs, and no forecast of whether or where a film grows, even where the methods agree. A rule that we built on such steps called 22 of 50 published cases of selective deposition rightly (44%), where always saying “no selectivity” gets 25."], "doubts": ["Some of these results are doubtful; see the notes after them."], "binding": {"reference": "The binding counts from another form of the surface, 0.09 eV below the prepared one in r²SCAN+rVV10, which was met in this search, so that the surface's own rearrangement isn't taken for binding. “The surface alone” below is that form, whose levels and dipole can differ from the prepared one's.", "value": {"quantity": "adsorption energy, which is negative where it binds. With its sign turned it's the barrier to desorption, if none lies in the way of adsorption", "eV": {"r²SCAN+rVV10": -0.28, "optB88-vdW": -0.28, "rev-vdW-DF2": -0.23, "RPBE": 0.04}, "agreement": "The slab's 3 methods with dispersion agree on the sign, and span 0.05 eV, or 18% of r²SCAN+rVV10's value. RPBE, without dispersion, has the opposite sign to r²SCAN+rVV10."}, "held_by": "no bond or hydrogen bond, going by distances", "shortest_distances_Å": {"its H to the face's C": 2.32}, "states": {"the surface alone": {"bonded_neighbours_Å": {"C145": "H148 1.08, C141 1.37, S144 1.71", "C149": "H154 1.08, C153 1.37, C150 1.41"}, "bader_charges_e": {"C145": -0.26, "C149": -0.01}, "work_function_eV": 3.18, "dipole_e_Å": 1.44}, "the free molecule": {"bonded_neighbours_Å": {"O165": "H166 0.96, H167 0.96", "H166": "O165 0.96", "H167": "O165 0.96"}, "bader_charges_e": {"O165": -1.13, "H166": 0.57, "H167": 0.57}, "homo_lumo_gap_eV": {"r²SCAN+rVV10": 7.22}}, "the bound molecule": {"bonded_neighbours_Å": {"C145": "H148 1.08, C141 1.38, S144 1.71", "C149": "H154 1.08, C153 1.37, C150 1.41", "O165": "H166 0.97, H167 0.97", "H166": "O165 0.97", "H167": "O165 0.97"}, "bader_charges_e": {"C145": -0.28, "C149": -0.02, "O165": -1.18, "H166": 0.57, "H167": 0.57, "sum over the atoms from the gas": -0.04}, "work_function_eV": 3.59, "dipole_e_Å": 1.1}}, "vibrations": {"method": "r²SCAN+rVV10, harmonic, with imaginary wavenumbers written as negative", "moving_atoms": "H2O", "zero_point_energy_less_the_reactants_eV": 0.07, "wavenumbers_per_cm": [3778, 3700, 1644, 402, 354, 261, 117, 103, 87]}, "positions_Å": "C141 10.12 0.29 16.14; S144 7.98 -0.05 14.80; C145 8.75 0.24 16.30; H148 8.18 0.35 17.21; C149 7.83 -4.48 16.16; C150 7.70 -3.97 14.85; C153 8.71 -5.53 16.24; H154 7.29 -4.08 17.01; O165 9.72 -2.48 17.82; H166 9.49 -3.25 17.30; H167 9.53 -1.74 17.23"}, "reactions": [{"sort": "the group's replacement by the co-reactant", "equation": "C₄H₃S* + H₂O → thiophene + OH*", "reacting_bonds": {"where_the_path's_search_began": "at a Cu atom bonded to nine Cu, for the first molecule that was tried", "bonds_to_form": ["H166–C111"], "bonds_to_break": ["O165–H166"], "pairs_that_the_search_drew_together": ["O165–Cu84"], "bonds_free_to_break_or_stay": ["C111–Cu82", "C111–Cu83", "S112–Cu94"]}, "outcome": "One saddle was found on the path.", "doubts": ["Some of these results are doubtful; see the notes after them."], "reference": "Its energies count from another form of the surface, 0.09 eV below the prepared one in r²SCAN+rVV10.", "values": [{"quantity": "barrier, from the bound molecule to the highest saddle", "eV": {"r²SCAN+rVV10": 0.87, "optB88-vdW": 0.94, "rev-vdW-DF2": 0.94, "RPBE": 1.36}, "agreement": "The slab's 3 methods with dispersion span 0.07 eV, or 8% of r²SCAN+rVV10's value."}, {"quantity": "energy of the highest saddle, from the reactants apart", "eV": {"r²SCAN+rVV10": 0.59, "optB88-vdW": 0.67, "rev-vdW-DF2": 0.71, "RPBE": 1.4}, "agreement": "The slab's 3 methods with dispersion agree on the sign, and span 0.12 eV, or 20% of r²SCAN+rVV10's value. RPBE, without dispersion, has the same sign as r²SCAN+rVV10."}, {"quantity": "reaction energy with all the products on the surface, from the reactants apart", "eV": {"r²SCAN+rVV10": -0.78, "optB88-vdW": -0.79, "rev-vdW-DF2": -0.63, "RPBE": -0.62}, "agreement": "The slab's 3 methods with dispersion agree on the sign, and span 0.16 eV, or 21% of r²SCAN+rVV10's value. RPBE, without dispersion, has the same sign as r²SCAN+rVV10."}, {"quantity": "reaction energy with the by-product in the gas, from the reactants apart", "eV": {"r²SCAN+rVV10": -0.14, "optB88-vdW": -0.09, "rev-vdW-DF2": -0.09, "RPBE": -1.23}, "agreement": "The slab's 3 methods with dispersion agree on the sign, and span 0.05 eV, or 36% of r²SCAN+rVV10's value. RPBE, without dispersion, has the same sign as r²SCAN+rVV10."}, {"quantity": "desorption energy of the by-product, which includes the surface's relaxation afterwards, with no barrier searched for", "eV": {"r²SCAN+rVV10": 0.64, "optB88-vdW": 0.7, "rev-vdW-DF2": 0.54, "RPBE": -0.61}, "agreement": "The slab's 3 methods with dispersion agree on the sign, and span 0.16 eV, or 25% of r²SCAN+rVV10's value. RPBE, without dispersion, has the opposite sign to r²SCAN+rVV10."}], "notes": ["The search met a form of the surface 0.09 eV below the one that it began from, and energies count from the lower. A state that doesn't share that form may be too high by about as much."], "states": [{"state": "the path's start", "is": "a minimum", "energy_eV": 0.19, "lengths_Å": {"H166–C111": 2.14, "O165–H166": 0.98, "O165–Cu84": 2.06, "C111–Cu82": 1.97, "C111–Cu83": 3.14, "S112–Cu94": 2.65}, "other_bonds_since_the_reactants": "Cu87–C127 formed"}, {"state": "the saddle", "is": "a saddle", "energy_eV": 0.59, "lengths_Å": {"H166–C111": 1.36, "O165–H166": 1.19, "O165–Cu84": 1.97, "C111–Cu82": 2.22, "C111–Cu83": 3.18, "S112–Cu94": 2.42}, "angles_deg": {"O165–H166–C111": 178, "Cu82–C111–H166": 78, "Cu83–C111–H166": 53}, "imaginary_wavenumber_per_cm": 846, "bonded_neighbours_Å": {"Cu82": "C111 2.22, 9 Cu at 2.52 to 2.65", "Cu83": "9 Cu at 2.41 to 2.60", "Cu84": "O165 1.97, 9 Cu at 2.44 to 2.60", "Cu94": "S112 2.42, 9 Cu at 2.46 to 2.57", "C111": "H166 1.36, C110 1.39, S112 1.73, Cu82 2.22", "S112": "C113 1.71, C111 1.73, Cu94 2.42", "O165": "H167 0.97, H166 1.19, Cu84 1.97", "H166": "O165 1.19, C111 1.36"}, "bader_charges_e": {"Cu82": 0.15, "Cu83": 0.08, "Cu84": 0.18, "Cu94": 0.06, "C111": -0.48, "S112": 0.17, "O165": -1.19, "H166": 0.49}, "work_function_eV": 3.2, "dipole_e_Å": 1.43}, {"state": "the path's end", "is": "a minimum", "energy_eV": -0.78, "lengths_Å": {"H166–C111": 1.08, "O165–H166": 3.06, "O165–Cu84": 1.99, "C111–Cu82": 4.85, "C111–Cu83": 4.7, "S112–Cu94": 3.7}, "bonded_neighbours_Å": {"Cu82": "O165 2.00, 9 Cu at 2.45 to 2.68", "Cu83": "O165 2.03, 9 Cu at 2.45 to 2.63", "Cu84": "O165 1.99, 9 Cu at 2.45 to 2.68", "Cu94": "9 Cu at 2.45 to 2.54", "C111": "H166 1.08, C110 1.37, S112 1.71", "S112": "C113 1.71, C111 1.71", "O165": "H167 0.96, Cu84 1.99, Cu82 2.00, Cu83 2.03", "H166": "C111 1.08"}, "bader_charges_e": {"Cu82": 0.2, "Cu83": 0.23, "Cu84": 0.2, "Cu94": 0.0, "C111": -0.25, "S112": 0.31, "O165": -1.21, "H166": 0.06}, "work_function_eV": 3.24, "dipole_e_Å": 1.39, "other_bonds_since_the_reactants": "Cu82–O165 and Cu83–O165 formed"}, {"state": "the surface after the step", "is": "a minimum", "lengths_Å": {"O165–Cu84": 1.99}, "bonded_neighbours_Å": {"Cu82": "O165 2.00, 9 Cu at 2.45 to 2.69", "Cu83": "O165 2.02, 9 Cu at 2.45 to 2.64", "Cu84": "O165 1.99, 9 Cu at 2.44 to 2.69", "Cu94": "9 Cu at 2.44 to 2.55", "O165": "H167 0.96, Cu84 1.99, Cu82 2.00, Cu83 2.02"}, "bader_charges_e": {"Cu82": 0.2, "Cu83": 0.24, "Cu84": 0.21, "Cu94": -0.01, "O165": -1.21}, "work_function_eV": 3.23, "dipole_e_Å": 1.4, "other_bonds_since_the_reactants": "Cu82–O165 and Cu83–O165 formed"}, {"state": "the leaving gas", "is": "a molecule of C₄H₄S", "lengths_Å": {"H166–C111": 1.08}, "bonded_neighbours_Å": {"C111": "H166 1.08, C110 1.37, S112 1.71", "S112": "C111 1.71, C113 1.71", "H166": "C111 1.08"}, "bader_charges_e": {"C111": -0.24, "S112": 0.26, "H166": 0.06}, "homo_lumo_gap_eV": {"r²SCAN+rVV10": 4.88}}], "vibrations_at_its_top": {"method": "r²SCAN+rVV10, harmonic, with imaginary wavenumbers written as negative", "moving_atoms": "C4H5OS", "zero_point_energy_less_the_reactants_eV": -0.04, "wavenumbers_per_cm": [3650, 3227, 3167, 3152, 1495, 1485, 1400, 1309, 1214, 1094, 1082, 1061, 914, 904, 848, 834, 744, 731, 709, 625, 616, 521, 457, 401, 390, 202, 166, 131, 107, 100, 91, 64, -851]}, "positions_Å": {"the saddle": "Cu82 -1.49 4.99 12.37; Cu83 -1.47 2.48 12.01; Cu84 0.79 3.77 12.11; Cu94 -3.68 3.79 12.13; C109 -2.62 5.01 16.63; C110 -1.52 5.03 15.74; C111 -1.76 4.44 14.50; S112 -3.38 3.82 14.54; C113 -3.74 4.42 16.10; H114 -2.59 5.40 17.64; H115 -0.56 5.45 15.99; H116 -4.72 4.27 16.54; O165 0.26 3.03 13.86; H166 -0.67 3.70 14.16; H167 0.94 2.93 14.54", "the surface after the step": "Cu82 -1.50 5.11 12.15; Cu83 -1.47 2.49 12.13; Cu84 0.84 3.77 12.15; Cu94 -3.66 3.79 12.08; O165 -0.68 3.82 13.44; H167 -0.66 3.94 14.40"}, "notes_on_the_results": {"doubts": ["As the surface before the step was relaxed, Cu86–S128 and Cu87–C127 parted, so it may differ from its description.", "The path's start lies 0.46 eV above the adsorbed complex. No path up to it was converged, so a higher saddle may lie there.", "By the adsorbed complex, Cu88–C159 formed too. The energies include that."]}}], "rates": {"about": "Rates are by transition-state theory, from each named method's energies on r²SCAN+rVV10's structures, with a value for each temperature. The spread is the range of the methods' logarithms. rev-vdW-DF2 and optB88-vdW are close kin, so their agreement shows little. Gases are ideal, with their translation, rigid rotation, symmetry number and spin. Calculated vibrations are r²SCAN+rVV10's harmonic ones, of the whole molecule and of the surface's light atoms that it engages. A small imaginary one counts as real, and any under 50 cm⁻¹ is raised to that. Every site is taken to cover 0.2 nm², to match the calculated one, to ignore its neighbours and to trap each molecule that strikes it while it's empty. Desorption follows from that by detailed balance. “At once” marks a constant over kT/h, about 10¹³ s⁻¹, where this theory fails and no spread is given. A reaction's rate is how fast an unreacted site is converted for good, if that were its only reaction. A layer's group that leaves as a molecule counts as lost only once it's in the gas. The rate includes the wait for a molecule, so it can't exceed the collisions, and methods that all reach that limit may still differ on the barrier. Tunnelling, other conformers and a weakly bound molecule's free gliding are left out, so the spread isn't the whole error. These are single steps on an ideal face, and not rates of growth.", "celsius": [150, 250, 350, 450], "gas_pressure_Pa": 10, "log10_collisions_with_a_site_per_second": [4.8, 4.7, 4.7, 4.7], "the_whole_molecule": {"vibrations": "calculated", "entropy_of_adsorption_J_per_mol_K_at_250_C_and_1_bar": -123, "desorption": {"log10_rate_constant_per_second": {"r²SCAN+rVV10": [12.9, "at once", "at once", "at once"], "rev-vdW-DF2": ["at once", "at once", "at once", "at once"], "optB88-vdW": [12.9, "at once", "at once", "at once"]}}, "log10_share_of_sites_taken_if_it_did_not_react": {"r²SCAN+rVV10": [-8.1, -8.6, -8.8, -9.0], "rev-vdW-DF2": [-8.7, -9.0, -9.2, -9.4], "optB88-vdW": [-8.1, -8.6, -8.9, -9.0], "spread": [0.6, 0.4, 0.4, 0.4]}}, "reactions": [{"equation": "C₄H₃S* + H₂O → thiophene + OH*", "vibrations": "calculated", "over_its_transition_state_from_the_bound_molecule": {"log10_prefactor_per_second_at_250_C": 11.1, "arrhenius_activation_energy_eV_at_250_C": {"r²SCAN+rVV10": 0.73, "rev-vdW-DF2": 0.8, "optB88-vdW": 0.8}, "log10_rate_constant_per_second": {"r²SCAN+rVV10": [2.4, 4.1, 5.2, 6.0], "rev-vdW-DF2": [1.6, 3.4, 4.6, 5.5], "optB88-vdW": [1.5, 3.4, 4.6, 5.5], "spread": [0.9, 0.7, 0.6, 0.5]}}, "log10_reverse_rate_constant_per_second": {"r²SCAN+rVV10": [-3.1, -0.3, 1.7, 3.1], "rev-vdW-DF2": [-2.7, 0.1, 1.9, 3.3], "optB88-vdW": [-4.1, -1.1, 1.0, 2.5], "spread": [1.4, 1.2, 0.9, 0.8]}, "desorption_of_its_by_product": {"log10_prefactor_per_second_at_250_C": 15.8, "arrhenius_activation_energy_eV_at_250_C": {"r²SCAN+rVV10": 0.53, "rev-vdW-DF2": 0.43, "optB88-vdW": 0.59}, "log10_rate_constant_per_second": {"r²SCAN+rVV10": [9.4, 10.7, 11.5, 12.0], "rev-vdW-DF2": [10.6, 11.6, 12.3, 12.7], "optB88-vdW": [8.7, 10.1, 11.0, 11.6], "spread": [1.9, 1.5, 1.3, 1.1]}}, "log10_chance_that_a_colliding_molecule_reacts_before_it_leaves": {"r²SCAN+rVV10": [-10.4, -9.2, -8.3, -7.7], "rev-vdW-DF2": [-11.9, -10.4, -9.3, -8.5], "optB88-vdW": [-11.3, -9.9, -8.9, -8.2], "spread": [1.5, 1.2, 1.0, 0.8]}, "log10_rate_per_site_per_second": {"r²SCAN+rVV10": [-5.7, -4.5, -3.6, -3.0], "rev-vdW-DF2": [-7.1, -5.6, -4.6, -3.8], "optB88-vdW": [-6.6, -5.2, -4.2, -3.5], "spread": [1.4, 1.1, 1.0, 0.8]}}]}, "notes_on_the_results": {"doubts": ["The layer is crowded, in that its weakest molecule gains 0.3 eV less than a lone one in r²SCAN+rVV10. Any one molecule's loss can relieve that, so a fast loss may only thin the layer.", "The face has rearranged under the bound molecule, in that 2 of its Cu–C and 1 of its Cu–S bonds parted. The binding includes that, and no barrier to it was searched for."]}, "run_times": ["r²SCAN+rVV10 relaxation, with the learned potential PET-MAD choosing the steps, 7 runs (158 to 167 atoms): 359 to 1,237 s each on 16 vCPUs (AMD EPYC, Intel Xeon).", "r²SCAN+rVV10 single point, with a search for lower electronic states, 10 runs (158 to 167 atoms): 1,101 to 3,906 s each on 16 vCPUs (AMD EPYC, Intel Xeon).", "r²SCAN+rVV10 relaxation of a molecule in the DFT code, with the learned potential PET-MAD choosing the steps, 2 runs (3 to 9 atoms): 14 to 77 s each on 8 vCPUs (AMD EPYC, Intel Xeon).", "r²SCAN+rVV10 single point of a molecule in the DFT code, with a search for lower electronic states, 2 runs (3 to 9 atoms): 15 to 38 s each on 8 vCPUs (AMD EPYC).", "search for the step's paths with the learned potential PET-MAD and D3(BJ) (167 atoms): 6,482 s on 32 vCPUs (AMD EPYC).", "r²SCAN+rVV10 search for saddles and their ends in the DFT code, with the learned potential PET-MAD choosing the steps (167 atoms): 18,751 s on 16 vCPUs (Intel Xeon).", "anneals by molecular dynamics, and relaxations with a learned potential, and not DFT (158 atoms): 76 s on one shared H100.", "rev-vdW-DF2 single point of a molecule in the DFT code, with a search for lower electronic states, 2 runs (3 to 9 atoms): 9 to 21 s each on 8 vCPUs (AMD EPYC).", "optB88-vdW single point of a molecule in the DFT code, with a search for lower electronic states, 2 runs (3 to 9 atoms): 16 to 18 s each on 8 vCPUs (AMD EPYC).", "RPBE single point of a molecule in the DFT code, with a search for lower electronic states, 2 runs (3 to 9 atoms): 6 to 12 s each on 8 vCPUs (AMD EPYC).", "rev-vdW-DF2 single point, with a search for lower electronic states (164 atoms): 930 s on 16 vCPUs (AMD EPYC).", "optB88-vdW single point, with a search for lower electronic states (164 atoms): 1,194 s on 16 vCPUs (Intel Xeon).", "RPBE single point, with a search for lower electronic states (164 atoms): 2,109 s on 16 vCPUs (Intel Xeon).", "rev-vdW-DF2 single points on 4 structures in the DFT code, with a search for lower electronic states (167 atoms): 2,255 s on 16 vCPUs (AMD EPYC).", "optB88-vdW single points on 4 structures in the DFT code, with a search for lower electronic states (167 atoms): 2,227 s on 16 vCPUs (AMD EPYC).", "RPBE single points on 4 structures in the DFT code, with a search for lower electronic states (167 atoms): 4,338 s on 16 vCPUs (Intel Xeon).", "r²SCAN+rVV10 force constants by finite differences in the DFT code, 5 runs (158 to 167 atoms): 868 to 4,149 s each on 16 vCPUs (AMD EPYC, Intel Xeon).", "r²SCAN+rVV10 force constants by finite differences in the DFT code, 2 runs (3 to 9 atoms): 57 to 480 s each on 8 vCPUs (AMD EPYC, Intel Xeon)."]}